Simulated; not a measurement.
{"formula": "C24H20AlCl4P", "space_group": "I-4", "property": "refractive index and optical absorption", "method": {"name": "r²SCAN+rVV10 by independent particles, moved to HSE06's gap, without excitons, local fields, phonons or spin–orbit coupling", "program": "dft", "known_error": "In our tests on three crystals of molecules or rare-gas atoms the refractive index was 6 to 9% too high, partly because their relaxed cells are denser than the measured ones."}, "notes": ["The onsets rest on HSE06's gap, which is too narrow in such crystals, and leave out excitons, which lower a real edge and so take back much of that error, or reverse it. In our two tests, that gap lay 0.3 and 0.4 eV above the measured edge of absorption.", "Coordinates of k are in the reciprocal axes of the conventional cell.", "The remaining notes are on the crystal's structure and ground state.", "In a crystal of molecules, the gap in r²SCAN+rVV10 was typically 35 to 45% narrower than by G₀W₀ in our tests."], "structure": {"cell": {"a": 12.92, "c": 6.774}, "sites": [["Al", "2a", 0, 0, 0], ["C", "8g", 0.0057, 0.273, 0.659], ["C", "8g", 0.0253, 0.6465, 0.5376], ["C", "8g", 0.0457, 0.3977, 0.4057], ["C", "8g", 0.1077, 0.238, 0.6527], ["C", "8g", 0.1364, 0.6481, 0.0985], ["C", "8g", 0.1788, 0.2839, 0.5265], ["P", "2c", 0, 0.5, 0.25], ["H", "8g", 0.0493, 0.7631, 0.7578], ["H", "8g", 0.1042, 0.6179, 0.5452], ["H", "8g", 0.1, 0.7039, 0.1956], ["H", "8g", 0.1307, 0.174, 0.7464], ["H", "8g", 0.2416, 0.7587, 0.9749], ["Cl", "8g", 0.0406, 0.1323, 0.1753]], "relaxed_in": "r²SCAN+rVV10", "starting_structure": "a measured one from the Crystallography Open Database"}, "values": {"refractive_index_at_long_wavelengths": 1.78, "electronic_permittivity": 3.18, "refractive_index_at_589_nm": 1.83, "refractive_index_at_589_nm_by_polarisation": {"across c": 1.85, "along c": 1.77}, "birefringence_at_long_wavelengths": 0.072, "birefringence_at_589_nm": 0.081, "abbe_number": 24, "onset_of_direct_absorption_at_1_per_μm_eV": 4.99, "onset_above_band_gap_eV": 0.11, "onset_of_direct_absorption_at_10_per_μm_eV": 4.99, "direct_absorption_at_589_nm_per_μm": 0, "efficiency_of_an_ideal_solar_cell_0.5_μm_thick_by_direct_absorption_percent": 0.0}, "ground_state": {"method": "r²SCAN+rVV10", "program": "dft", "energy_above_hull_meV_per_atom": 134, "magnetic_order": "none"}, "notes_on_the_results": {"notes": ["Every transition is moved up by 0.76 eV, which makes the least direct gap 4.99 eV, as in HSE06. The band gap in HSE06 is 4.89 eV, and without phonons nothing is absorbed between the two.", "The transition across r²SCAN+rVV10's least direct gap, at the zone-boundary point k = (0.5, 0, 0.5), is weak: its Kane energy 2|p|²/m is 0.55 eV, as a mean over polarisations (0.83 across c and 0.00 along c). The first transition at that point whose mean Kane energy is 1 eV or more lies 0.49 eV higher. But absorption is strong just above that gap, so the transition across the least direct gap doesn't describe the edge.", "The polarisations' onsets lie close together: their spread, from where one reaches 1 per μm to where all do, is 0.03 eV.", "Up to 12 eV, the mean ε₂, smoothed by 0.1 eV, has peaks of 6.5 at 5.7 eV, 0.60 at 7.4 eV, 2.0 at 9.4 eV and 3.5 at 11.0 eV."]}, "run_times": {"this_property": ["HSE06 single point with band energies (50 atoms, 3×3×3 k-mesh, bands at 5 k-points): 46 s on 16 vCPUs (AMD EPYC).", "r²SCAN+rVV10 single point with independent-particle optics (50 atoms, 32 k-points, 16-point k-mesh for the optics, 206 bands, k·p interpolation between the k-points): 36 s on 16 vCPUs (AMD EPYC).", "r²SCAN+rVV10 single point with independent-particle optics (50 atoms, 32 k-points, 1 k-point for the optics, 79 empty bands): 34 s on 16 vCPUs (AMD EPYC).", "Together these used 31 vCPU-minutes."]}}